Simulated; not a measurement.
{"step": "CHCHCHCHCH* → CHCHCHCHC* + H*", "face": "Ir(111)", "about": "Part of a network of reactions for the thermal atomic layer deposition of Ir on itself. The slab was cut from the crystal at rev-vdW-DF2's lattice (a = 3.859 Å), and is 11.1 Å thick, with its lowest 67% of atoms held. In rev-vdW-DF2's tests of this slab with Cl, CO and an adatom, a finer k-mesh than the energies' moved an energy of adsorption by up to 0.02 eV (1.0%), a wider cell (where the site was the same) by 0.05 eV (2.3%), and more held layers by 0.06 eV (2.9%), where the percentages are of those energies' mean size.", "method": "Plane-wave PAW DFT in our DFT code. rev-vdW-DF2 made the structures and vibrations, from starts that learned potentials proposed, and r²SCAN+rVV10, optB88-vdW and RPBE are single points on those structures. optB88-vdW is close kin to rev-vdW-DF2, so their agreement shows little, and RPBE has no dispersion, so it binds large fragments too weakly. A star marks what is adsorbed. Each fragment is alone in its cell on a clean face, where a film that grows is crowded and rough. Energies are electronic, with no zero-point energy unless they say so. The slab is Ir96, with its lowest 64 atoms held, in a cell of 1.03 nm² by 27.5 Å, with a dipole correction. Its k-mesh is 2×2 shifted for structures and 3×3 shifted for energies, which are extrapolated from a Gaussian smearing of 0.2 eV. Each energy had a search for lower electronic states. rev-vdW-DF2's also tested for a magnet, and the other methods have spin only where it found one. Wavenumbers are with the slab held still, so by the reduced mass the stretch of a bond to one of its atoms is too low, by up to about half where that atom is much the lighter. Reactants and products are each at their lowest found, and apart, from runs that aren't among those timed here. Atoms count as bonded within 1.22 times the sum of their covalent radii plus 0.1 Å, and hollows of different stacking aren't told apart.", "search": "The learned potential PET-MAD began 18 scans and 40 guesses with the bonds half made, and refined the lowest, which it also tried at 24 other places. Another learned potential climbed from 32 copies of the lowest tops. DFT tried 2 of the lowest paths, and a lower one may exist. Moves between sites and conformers are taken to be faster than the step. One calculator jumped between all these structures, which is the likely cause of any warning on its trajectory's energy.", "known_errors": ["Against 15 barriers of small molecules on Ru, Rh, Ir and NiAl, derived from measurements (three are those of functionals that match molecular beams, one of them RPBE), the mean absolute error was 0.41 eV (46% of the mean size) in rev-vdW-DF2, 0.50 (55%) in r²SCAN+rVV10, 0.35 (39%) in optB88-vdW and 0.16 (18%) in RPBE. On average rev-vdW-DF2 put the 7 from the gas 0.56 eV (77%) too low, the 5 splittings on the surface 0.29 eV (31%) too low and the 3 recombinations 0.28 eV (22%) too high. In rev-vdW-DF2, 29 differences between them of over 0.2 eV (0.87 on average) were 58% off, and 86% had the right sign. So rev-vdW-DF2 missed our pass mark (0.2 eV and 25%, with differences under 50% off and 85% right in sign). RPBE met it. Trends between faces are barely tested. No measured case had a halogen, a precursor or a large ligand, or was on Mo or a silicide.", "A random 162 steps were searched again on PET-MAD alone, about three times as hard and from another seed. In rev-vdW-DF2 its top was over 0.1 eV lower (about 14% of a typical barrier) in 24, and that much higher in 11. Only 10 of the lower ones were converged saddles that lead to the products, and those were at most 0.5 eV lower.", "As a test of the program alone, VASP made r²SCAN+rVV10 single points on the same structures for 1099 steps of smaller fragments without spin. Its barriers differed from our DFT code's by a mean 0.004 eV (0.6% of their mean size), and by at most 0.03."], "outcome": "The top is a saddle that was converged on DFT's forces, with a negative curvature along its mode. DFT relaxations from its two sides gave the structures before and after it. Those could stop at 0.05 eV/Å, so either may be a shelf and no true minimum.", "top_above_the_reactants_eV": {"rev-vdW-DF2": 0.33, "r²SCAN+rVV10": 0.23, "optB88-vdW": 0.42, "RPBE": 0.36, "range": "0.19 eV, 57% of their mean size (0.19 eV without RPBE)"}, "reaction_energy_eV": {"rev-vdW-DF2": -0.27, "r²SCAN+rVV10": -0.4, "optB88-vdW": -0.22, "RPBE": -0.26, "range": "0.18 eV, 63% of their mean size (0.18 eV without RPBE)", "signs": "agree"}, "rates": {"about": "By transition-state theory, at kT/h over the highest in free energy of the top and the two sides, with no tunnelling, diffusion or count of equivalent paths. Where two fragments meet, a constant is per site, and is to be multiplied by both coverages. The adsorbate's atoms vibrate harmonically on a rigid slab, with imaginary modes and those under 50 cm⁻¹ raised to that, which understates the entropy of what is loosely bound.", "°C": [200, 300, 400], "forward": {"rev-vdW-DF2_zero_point_change_to_the_top_eV": -0.12, "rev-vdW-DF2_prefactor_over_the_top_at_300_°C_per_s": "6.9e+12", "log10_rate_constant_per_s": {"rev-vdW-DF2": [10.5, 11.0, 11.3], "r²SCAN+rVV10": [11.6, 11.9, 12.1], "optB88-vdW": [9.5, 10.2, 10.6], "RPBE": [10.3, 10.8, 11.1], "range": [2.1, 1.7, 1.5], "range_without_RPBE": [2.1, 1.7, 1.5]}}, "backward": {"rev-vdW-DF2_zero_point_change_to_the_top_eV": -0.03, "rev-vdW-DF2_prefactor_over_the_top_at_300_°C_per_s": "5.3e+12", "log10_rate_constant_per_s": {"rev-vdW-DF2": [6.6, 7.7, 8.4], "r²SCAN+rVV10": [6.3, 7.4, 8.2], "optB88-vdW": [6.1, 7.3, 8.1], "RPBE": [6.4, 7.5, 8.3], "range": [0.5, 0.4, 0.3], "range_without_RPBE": [0.5, 0.4, 0.3]}}}, "in_rev-vdW-DF2": {"apart": {"CHCHCHCHCH*": "C to 2 Ir (×2); C to 1 Ir (×3)", "CHCHCHCHC*": "C to 3 Ir; C to 1 Ir (×3); C to 2 Ir", "H*": "H to 1 Ir"}, "along_the_path": {"before": {"eV_against_the_top_on_the_structures_mesh": -0.18, "parting_C9–H10_Å": 1.12, "bonded": "C to 2 Ir; C to 1 Ir (×3); C to 3 Ir"}, "top": {"eV_against_the_top_on_the_structures_mesh": 0.0, "parting_C9–H10_Å": 1.44, "bonded": "C to 2 Ir; C to 1 Ir (×3); C to 3 Ir; H to 1 Ir"}, "after": {"eV_against_the_top_on_the_structures_mesh": -0.49, "parting_C9–H10_Å": 2.42, "bonded": "C to 2 Ir; C to 1 Ir (×3); C to 3 Ir; H to 1 Ir"}}, "at_the_top": {"bonds_to_the_slab_Å": {"C1–Ir(s)": [2.07, 2.1], "C3–Ir(s)": [2.18], "C5–Ir(s)": [2.28], "C7–Ir(s)": [2.17], "C9–Ir(s)": [1.99, 2.07, 2.11], "H10–Ir(s)": [1.71]}, "own_bonds_Å": {"C1–C3": 1.47, "C3–C5": 1.43, "C5–C7": 1.48, "C7–C9": 1.44}, "bader_charge_e": -0.45, "bader_charges_e": {"C1": -0.21, "C3": -0.06, "C5": -0.06, "C7": -0.05, "C9": -0.35}, "work_function_eV": {"clean": 5.75, "with_it": 4.68}, "d_band_centre_of_the_bonded_atoms_when_clean_eV": -2.13, "largest_move_of_a_slab_atom_Å": 0.23, "wavenumbers_cm-1": "742i 207 244 316 347 443 463 516 549 568 605 607 740 788 819 831 894 935 1005 1109 1159 1170 1312 1333 1378 1817 2977 3016 3053 3070", "structure_Å": "C1 0.00 0.00 1.71; H2 0.65 0.47 2.46; C3 -1.24 -0.63 2.16; H4 -1.95 -0.01 2.72; C5 -1.44 -2.05 2.26; H6 -2.33 -2.39 2.79; C7 -0.38 -3.06 2.12; H8 -0.39 -3.92 2.81; C9 0.79 -2.73 1.35; H10 1.96 -3.43 1.81; Ir(s) 0.88 -1.12 0.17; Ir(s) -0.50 1.17 0.08; Ir(s) -1.98 -1.23 0.21; Ir(s) -0.58 -3.64 0.03; Ir(s) 2.22 -3.61 0.13"}}, "run_times": ["a search for a fragment's poses with the learned potential PET-MAD (106 atoms): 635 s on 16 vCPUs (AMD EPYC).", "a search for a step's saddles with the learned potential PET-MAD (106 atoms): 1,997 s on 16 vCPUs (AMD EPYC).", "rev-vdW-DF2 search for a saddle and its ends in our DFT code, with the learned potential PET-MAD choosing the steps (106 atoms): 909 s on 16 vCPUs (AMD EPYC).", "rev-vdW-DF2 relaxation of a slab in our DFT code (96 atoms): 58 s on 16 vCPUs (AMD EPYC).", "rev-vdW-DF2 single point on a slab in our DFT code, with a search for lower electronic states, 3 runs (96 to 106 atoms): 30 to 490 s each on 16 vCPUs (AMD EPYC).", "r²SCAN+rVV10 single point on a slab in our DFT code, with a search for lower electronic states, 2 runs (96 to 106 atoms): 206 to 324 s each on 16 vCPUs (AMD EPYC).", "optB88-vdW single point on a slab in our DFT code, with a search for lower electronic states, 2 runs (96 to 106 atoms): 52 to 103 s each on 16 vCPUs (AMD EPYC).", "RPBE single point on a slab in our DFT code, with a search for lower electronic states, 2 runs (96 to 106 atoms): 39 to 79 s each on 16 vCPUs (AMD EPYC).", "searches for saddles and their ends with a learned potential, and not DFT (106 atoms): 16 s on one shared H100.", "rev-vdW-DF2 force constants of an adsorbate by finite differences in our DFT code, 2 runs (106 atoms): 883 to 968 s each on 16 vCPUs (AMD EPYC)."]}